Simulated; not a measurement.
{"formula": "K14In4O13", "space_group": "P2_1/c", "property": "Bader charges", "method": {"name": "r²SCAN, with Bader's analysis of the density", "program": "our DFT code", "known_error": "In our tests on over 100 crystals, our DFT code's and VASP's mean charges of an element differed by 0.01 e in the median, and by about 0.3 e at most, in perchlorates, where our DFT code's match a calculation with all the electrons."}, "notes": ["A Bader charge is not an oxidation state: in a salt it's usually smaller, and in an alloy it also counts how the atoms share the space.", "Our own script averages the atoms' charges, and gives any maximum of the density on a bond between two like atoms of a non-metal or metalloid to those atoms.", "The remaining notes are on the crystal's structure and ground state.", "The gap of an oxide of Zn, Cd, In or tetravalent Sn in r²SCAN is often half the real one."], "structure": {"cell": {"a": 6.82, "b": 31.302, "c": 6.832, "beta": 119.04}, "sites": [["K", "4e", 0.2087, 0.2181, 0.4453], ["K", "4e", 0.215, 0.6129, 0.9593], ["K", "4e", 0.2248, 0.7256, 0.9405], ["K", "4e", 0.2292, 0.5009, 0.959], ["K", "4e", 0.2485, 0.111, 0.4581], ["K", "4e", 0.3429, 0.5527, 0.5015], ["K", "4e", 0.3641, 0.1574, 0.0041], ["In", "4e", 0.1592, 0.6659, 0.5014], ["In", "4e", 0.172, 0.0552, 0.9993], ["O", "2a", 0, 0, 0], ["O", "4e", 0.031, 0.6043, 0.4966], ["O", "4e", 0.0654, 0.2103, 0.0005], ["O", "4e", 0.1827, 0.6724, 0.214], ["O", "4e", 0.181, 0.057, 0.7064], ["O", "4e", 0.4584, 0.67, 0.7931], ["O", "4e", 0.4712, 0.0575, 0.2883]], "relaxed_in": "r²SCAN", "starting_structure": "a calculated one from the Materials Project"}, "values": {"mean_charges_e": {"K": 0.81, "In": 1.69, "O": -1.39}, "mean_basin_volumes_Å3": {"K": 21.7, "In": 15.5, "O": 20.6}}, "ground_state": {"method": "r²SCAN", "program": "our DFT code", "energy_above_hull_meV_per_atom": 5, "magnetic_order": "none"}, "run_times": {"this_property": ["Our DFT code, r²SCAN single point with Bader charges (62 atoms, 32 k-points): 95 s on 16 vCPUs (Intel Xeon)."]}}